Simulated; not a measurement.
{"material": "amorphous Si₆₇La₂₀Al₁₃ oxide", "nominal_atomic_percent": {"Al": 4.59, "La": 7.05, "O": 64.73, "Si": 23.63}, "how_its_cells_were_made": "The learned potential PET-MAD-S 1.6 cooled 6 melts of about 102 atoms (starting temperature 3900 to 4100 K) at 86 to 91 K/ps, with its pressure corrected to DFT's, to 45% of their starting temperature, and then to 300 K in a few ps. VASP, in r²SCAN+rVV10 without spin, then relaxed each glass's atoms and volume at 0 K. Springs kept the hot anions from pairing. So fast a quench leaves more disorder than a real glass has, and the composition may really crystallise or unmix.", "cell": "Number 2 of 6. One cell's values scatter about the glass's.", "atoms_in_the_cell": {"Al": 5, "La": 7, "O": 66, "Si": 24}, "structure": {"method": "A learned potential's quench, last relaxed in r²SCAN+rVV10 by our DFT code.", "cubic_cell_side_angstrom": 11.462, "positions_angstrom": {"Al": [[9.14, 3.9, 0.42], [11.32, 4.62, 7.83], [1.6, 0.34, 4.02], [3.28, 2.51, 2.04], [5.41, 3.12, 8.65]], "La": [[2.36, 5.89, 4.5], [7.11, 6.36, 4.65], [4.24, 8.03, 7.41], [8.79, 2.23, 8.74], [11.09, 7.18, 2.16], [4.52, 10.92, 2.91], [10.32, 8.25, 6.48]], "O": [[2.63, 0.95, 2.73], [2.04, 1.39, 5.33], [7.11, 3.96, 8.18], [6.71, 11.46, 10.77], [9.41, 8.68, 2.13], [5.18, 5.0, 0.54], [6.68, 5.8, 2.57], [8.86, 11.02, 3.33], [4.07, 6.16, 2.62], [2.18, 9.55, 6.82], [4.4, 1.26, 1.01], [9.07, 10.95, 0.08], [3.17, 5.34, 10.27], [5.66, 10.59, 4.9], [5.48, 4.54, 9.78], [6.25, 10.33, 8.35], [10.52, 0.92, 1.71], [1.4, 11.28, 8.69], [2.6, 3.42, 3.46], [10.35, 3.22, 7.79], [7.34, 8.93, 10.73], [5.07, 3.63, 2.7], [4.24, 8.84, 2.33], [3.06, 3.59, 0.71], [9.59, 1.96, 3.94], [9.33, 7.38, 10.59], [9.09, 4.42, 4.64], [4.24, 2.66, 10.23], [7.11, 2.83, 4.12], [7.32, 6.51, 9.21], [0.3, 7.33, 10.97], [2.23, 0.89, 11.0], [7.14, 10.1, 1.61], [6.2, 1.53, 8.67], [4.86, 7.35, 9.47], [11.02, 5.57, 6.31], [3.33, 7.96, 5.13], [4.09, 3.47, 7.66], [1.29, 9.81, 10.86], [5.49, 4.79, 5.02], [7.48, 8.89, 3.94], [4.36, 0.08, 9.91], [7.97, 10.0, 6.26], [1.52, 4.36, 8.19], [4.51, 2.29, 4.84], [3.45, 7.45, 0.33], [0.31, 8.87, 8.63], [0.73, 8.13, 5.04], [8.73, 3.68, 2.09], [6.21, 8.13, 6.01], [9.42, 2.24, 11.21], [9.53, 6.91, 4.67], [8.68, 11.38, 8.47], [1.88, 7.43, 2.46], [11.14, 10.32, 6.67], [2.38, 10.24, 4.23], [11.4, 0.0, 3.93], [8.42, 8.69, 8.39], [10.36, 5.25, 0.28], [2.44, 3.91, 5.84], [11.19, 0.5, 10.59], [0.01, 5.43, 3.7], [3.25, 5.99, 6.98], [10.71, 5.8, 9.01], [2.41, 7.75, 9.46], [8.05, 4.37, 10.6]], "Si": [[10.11, 0.59, 3.25], [10.03, 0.8, 0.2], [0.89, 10.15, 7.66], [10.34, 5.48, 4.85], [2.1, 9.0, 5.2], [2.87, 4.45, 7.36], [4.08, 4.2, 11.03], [8.3, 9.64, 2.72], [3.82, 1.24, 10.96], [3.41, 7.55, 1.92], [1.19, 11.36, 10.3], [1.07, 8.43, 10.03], [7.03, 4.94, 9.5], [8.62, 3.2, 3.62], [6.72, 9.5, 5.29], [5.3, 5.17, 2.1], [7.58, 10.33, 0.05], [5.58, 3.38, 4.27], [7.85, 10.19, 7.89], [2.87, 2.66, 4.89], [10.53, 6.29, 10.5], [8.05, 7.85, 9.76], [3.58, 6.9, 10.29], [5.88, 0.12, 9.37]]}}, "density": {"method": "The volume that VASP's r²SCAN+rVV10 gave after the learned potential's quench.", "known_error": "It was 4% from the measured density (root mean square) in 45 oxide glasses and dense films.", "g_per_cm3": 3.13}, "thermal_conductivity": {"method": "Calculated by the harmonic theory of Allen and Feldman, in r²SCAN+rVV10 without spin, by our plane-wave PAW DFT code. That relaxed the cell's atoms again at its volume, to 0.003 eV/Å, and found its force constants by perturbation theory, at 500 eV and Γ. They were interpolated to 4×4×4 wavevectors, with the long-ranged forces of the Born charges. A mode's diffusivity sums its couplings to the others by the heat flux, and we gave that sum's delta function a Gaussian's standard deviation of 1.4 meV, which is four spacings of the lower half of the modes. The modes have Bose–Einstein statistics, and the structure is frozen at every temperature. Anharmonicity, the long free paths of sound waves, any electrons' heat and a film's interfaces are left out.", "known_error": "It usually reads low, and it failed its check on films. For about 55 bulk oxide glasses at room temperature, it gave a median 0.8 of the measured value, and 0.65 to 1.1 for eight in ten. About a quarter of those were measured as diffusivities, which we multiplied by our own heat capacities. For 19 oxide and nitride films the median was 0.8 too, but that range was 0.5 to 1.6, and it predicted the changes between one laboratory's films no better than assuming none. In–Zn and In–Ga–Zn oxides read 0.45 to 0.75, and no oxide of Hf or Zr could be checked. Other temperatures are nearly unchecked, and the cold values can be much lower still, as Si₃N₄'s was at 100 K.", "at_300_k_w_per_m_k": 0.716, "along_x_y_and_z_at_300_k_w_per_m_k": [0.668, 0.773, 0.705], "by_temperature_w_per_m_k": {"100 K": 0.356, "150 K": 0.491, "200 K": 0.589, "250 K": 0.661, "300 K": 0.716, "400 K": 0.79, "500 K": 0.836, "600 K": 0.867}}, "dielectric_response": {"method": "Perturbation theory in r²SCAN+rVV10 by our DFT code, on a shifted 2×2×2 mesh, with the ions' part from the harmonic modes at Γ. One soft mode can dominate that part in a cell.", "known_error": "These weren't themselves checked against measurements. In 356 oxide cells both constants were a median 2% above those of a method in VASP, whose static constant erred by about 25% against measured oxides. That one was 1.6 to 1.8 times too high for five of nine films with much La or Zr, and only 0.4 to 0.6 of the four highest measured constants, those of Nb₂O₅, SrTa₂O₆, LaLuO₃ and a bismuth borate.", "electronic_dielectric_constant": 2.54, "static_dielectric_constant": 6.94, "mean_born_charges_e": {"Al": 2.75, "La": 3.74, "O": -1.77, "Si": 3.2}}, "run_times": ["r²SCAN+rVV10 relaxation, perturbation theory with a field and Allen–Feldman sums in our DFT code (102 atoms): 468 s on 16 vCPUs (AMD EPYC)."]}